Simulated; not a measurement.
{"formula": "C12H12EuNaO12", "space_group": "C222_1", "property": "magnetic ground state among collinear orders", "method": {"name": "r²SCAN+rVV10", "program": "dft", "known_error": "On compounds whose moments are Eu's in our tests, it told rightly whether a magnet has a net moment or is an antiferromagnet in 40 of 65, gave a net moment to 25 of the 51 antiferromagnets, and gave moments to all 6 that have no magnetic order. Its competing phases and elements may have used any of our builds. Put on one zero, their energies agreed within 0.13 meV per atom in nine of ten, but about one magnetic run in fifty ended in another state."}, "notes": ["The moments are spins alone, and a site's is that within a sphere whose radius is about 0.4 of its atom's shortest bond.", "r²SCAN puts Eu's filled 4f levels too high, which narrows the gap of a compound of divalent Eu or closes it, and its volume can be 5% too small. It also binds trivalent Eu too weakly, by about 0.6 eV for each Eu atom beyond its usual error, in our test against measurement.", "Beside the open 4f shell of trivalent Ce, Eu or Yb, the gap in r²SCAN+rVV10 usually opens at the 4f levels, and was 4 to 8 times too narrow in our tests on five oxides."], "caution": "Some of these results are doubtful; see the notes after them.", "values": {"magnetic_order": "ferromagnetic", "kind_of_order_is_decided_in_this_method": false, "net_moment_μB_per_formula_unit": 6.0, "magnetisation_T": 0.18, "site_moments_μB": {"Eu": 5.95}, "list_of_orders": [{"order": "parallel spins", "energy_meV_per_magnetic_atom": 0}, {"order": "spins opposed in none of the Eu–Eu pairs at 6.09 Å, none at 6.80 Å and all at 12.40 Å", "energy_meV_per_magnetic_atom": 0.0}, {"order": "spins opposed in half of the Eu–Eu pairs at 6.09 Å, none at 6.80 Å and half at 12.40 Å", "energy_meV_per_magnetic_atom": 0.2}, {"order": "spins opposed in half of the Eu–Eu pairs at 6.09 Å, all at 6.80 Å and none at 12.40 Å", "energy_meV_per_magnetic_atom": 0.3}, {"order": "spins opposed in all of the Eu–Eu pairs at 6.09 Å, none at 6.80 Å and none at 12.40 Å", "energy_meV_per_magnetic_atom": 0.4}]}, "structure": {"cell": {"a": 6.805, "b": 30.416, "c": 7.496}, "sites": [["Na", "4b", 0, 0.1404, 0.25], ["Eu", "4b", 0, 0.6944, 0.25], ["H", "8c", 0.1203, 0.1045, 0.5978], ["H", "8c", 0.1124, 0.3478, 0.3769], ["H", "8c", 0.107, 0.1002, 0.9134], ["H", "8c", 0.2227, 0.2886, 0.23], ["H", "8c", 0.1865, 0.0494, 0.2256], ["H", "8c", 0.1866, 0.0324, 0.7763], ["C", "4b", 0, 0.4136, 0.25], ["C", "4b", 0, 0.4627, 0.25], ["C", "4b", 0, 0.554, 0.25], ["C", "4b", 0, 0.6027, 0.25], ["C", "8c", 0.0909, 0.2847, 0.3118], ["C", "8c", 0.1044, 0.2417, 0.4141], ["C", "8c", 0.1769, 0.4857, 0.2642], ["C", "8c", 0.1774, 0.4688, 0.7366], ["O", "8c", 0.012, 0.1012, 0.5151], ["O", "8c", 0.0396, 0.241, 0.5699], ["O", "8c", 0.0774, 0.3194, 0.4376], ["O", "8c", 0.1598, 0.3935, 0.281], ["O", "8c", 0.1611, 0.3764, 0.739], ["O", "8c", 0.1776, 0.2089, 0.3347]], "relaxed_in": "r²SCAN+rVV10", "starting_structure": "a measured one from the Crystallography Open Database"}, "ground_state": {"method": "r²SCAN+rVV10", "program": "dft", "energy_above_hull_meV_per_atom": 141}, "notes_on_the_results": {"notes": ["By their coarse meshes of k-points, the list's energies can be several meV off.", "The lowest orders that were compared lie within 1 meV per magnetic atom of each other, so in this method the crystal would order only below about 10 K, if at all, unless other pairs of spins couple more strongly.", "Its Eu has a moment of about 6 μB, which marks it as trivalent, or nearly so. The real trivalent ion has no moment in its ground state, since its orbital moment, which is left out here, cancels its spin. r²SCAN+rVV10 also puts its one empty majority-spin 4f level at or just above the Fermi level, which closes any real gap or makes it far too narrow.", "The magnetic order is undecided, since the lowest states are too close to rank with confidence. One of them has opposed spins and no net moment, and the values are for another.", "This is the lowest state found from eight collinear starts. The list's distances and energies, per Eu, are from rougher runs with fewer k-points, on the structure relaxed from parallel spins. With the full k-points, and relaxed only where that promised a gain, the best other state lies within 0.1 meV per Eu of it. The list leaves out further states, from +0.3 up."]}}